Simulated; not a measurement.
{"formula": "MgNi5As2", "space_group": "Immm", "property": "plasma frequency and Fermi velocity", "method": {"name": "r²SCAN", "program": "The DFT code and BoltzTraP2 26.3.1", "known_error": "In our tests on 28 metals, its plasma frequencies missed the measured ones by 13% in the median and were mostly too high, most of all in the magnets Fe and FeSn, at 1.7 and 2.6 times the measured."}, "notes": ["BoltzTraP2 interpolated the bands from 2404 irreducible k-points. The sums over the Fermi surface are at 300 K, without spin–orbit coupling. The plasma frequency is Drude's, unscreened. All electrons are taken to have one mean free path λ, which isn't calculated. Correlations that make electrons heavier are left out."], "structure": {"cell": {"a": 3.513, "b": 6.618, "c": 9.06}, "sites": [["Mg", "2a", 0, 0, 0], ["Ni", "2d", 0.5, 0, 0.5], ["Ni", "8l", 0, 0.1923, 0.3595], ["As", "4j", 0.5, 0, 0.2464]], "relaxed_in": "r²SCAN", "starting_structure": "a calculated one from the Alexandria database"}, "values": {"plasma_frequency_eV": 2.93, "rms_fermi_velocity_1e5_m_per_s": 2.82, "resistivity_times_mean_free_path_1e-16_ohm_m2": 18.5, "lowest_plasma_frequency_eV": 2.6, "highest_plasma_frequency_eV": 3.1, "resistivity_times_mean_free_path_along_best_axis_1e-16_ohm_m2": 15.9, "resistivity_times_mean_free_path_along_worst_axis_1e-16_ohm_m2": 23.5}, "ground_state": {"method": "r²SCAN", "program": "dft", "energy_above_hull_meV_per_atom": 41, "magnetic_order": "none"}, "notes_on_the_results": {"notes": ["The plasma frequency is 3.10 eV along b, 3.08 along c and 2.60 along a, with a root mean square of 2.93. On their own k-mesh, these sums have 0.55 states per eV and atom at the Fermi level.", "The resistivity times λ is 15.9 × 10⁻¹⁶ Ω m² along b, 17.6 along c and 23.5 along a, with a harmonic mean of 18.5."]}, "run_times": {"this_property": ["r²SCAN single point with band energies (8 atoms, 540 k-points, bands at 120 k-points): 18 s on 4 vCPUs (AMD EPYC).", "r²SCAN single point with band energies, 7 runs (8 atoms, 540 k-points): from 11 s (bands at 335 k-points) to 20 s (bands at 1,202 k-points) on 16 vCPUs (AMD EPYC), summing to 1.9 min.", "BoltzTraP2, band interpolation and Boltzmann transport, 4 runs (8 atoms, 6 bands): from 4 s (120 irreducible k-points) to 24 s (2,404 irreducible k-points) on 4 vCPUs (AMD EPYC), summing to 44 s.", "Together these used 34 vCPU-minutes."]}}